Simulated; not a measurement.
{"formula": "SrSn2Se3", "space_group": "Immm", "property": "phonon spectrum", "method": {"name": "harmonic phonons by finite displacements in r²SCAN+rVV10", "program": "Our DFT code for the forces and phonopy 4.13 for the interpolation, with our own scripts for the force constants and sums", "known_error": "In our tests of r²SCAN, 11 of 136 crystals with a measured structure had an imaginary mode, and in 7 crystals whose lowest mode was at 20i to 73i cm⁻¹, VASP's lay within 9 cm⁻¹ of it."}, "notes": ["The force constants are from frozen waves at 5 distinct wavevectors, on a superlattice that is at least 8 Å across.", "The LO–TO splitting is from Born charges and ε∞ found by perturbation theory in our DFT code with r²SCAN.", "The optical frequencies at Γ are without the shift of the longitudinal modes.", "The zone's boundary is listed only where a wave doubles the cell.", "The dispersion's lines are in the reciprocal axes of the conventional cell, and run from Γ up to the wave that doubles the primitive cell. A point with * is interpolated, which is least sure for the lowest branches, and can make a real mode imaginary. At ζ = 0 the longitudinal modes have their shift for that direction. On a superlattice under 10 Å across, a low mode with * can be off by half or more, as one was in our test of HfVGe. A mode with * that lies below the lowest calculated one may be the interpolation's own error.", "A negative frequency is an imaginary one.", "Wavevectors q are in the reciprocal axes of the conventional cell.", "The values leave out spin–orbit coupling."], "caution": "Some of these results are doubtful; see the notes after them.", "structure": {"cell": {"a": 4.309, "b": 6.078, "c": 12.957}, "sites": [["Sr", "2a", 0, 0, 0], ["Sn", "4i", 0, 0, 0.3343], ["Se", "2d", 0.5, 0, 0.5], ["Se", "4j", 0.5, 0, 0.1714]], "relaxed_in": "r²SCAN+rVV10", "starting_structure": "a calculated one from the Alexandria database"}, "values": {"has_imaginary_modes": true, "most_imaginary_frequency_cm-1": -54, "most_imaginary_at": "Γ", "highest_frequency_cm-1": 186, "optical_frequencies_at_gamma_cm-1": [-54, -40, 21, 52, 69, 72, 83, 90, 106, 112, 118, 138, 138, 149, 179], "highest_longitudinal_frequency_at_gamma_cm-1": 186, "frequencies_at_zone_boundary_cm-1": {"q = (0, 0, 1)": [-51, -49, -12, 42, 42, 47, 53, 53, 80, 87, 93, 93, 107, 112, 139, 165, 170, 178], "q = (1/2, 0, 1/2)": [-47, -42, -21, 52, 52, 54, 56, 57, 72, 83, 98, 101, 114, 117, 137, 145, 151, 178], "q = (0, 1/2, 1/2)": [37, 47, 52, 63, 67, 69, 74, 75, 109, 116, 122, 123, 123, 137, 139, 150, 162, 165], "q = (1/2, 1/2, 0)": [39, 45, 57, 72, 79, 80, 84, 84, 107, 112, 114, 121, 122, 133, 143, 145, 153, 155]}, "dispersion_cm-1": {"(ζ, 0, 0)": {"ζ = 0": [-54, -40, 0, 0, 0, 52, 69, 72, 80, 83, 106, 112, 118, 118, 138, 149, 179, 180], "ζ = 1/4*": [-48, -43, 33, 41, 63, 64, 66, 75, 77, 88, 89, 92, 103, 115, 137, 142, 174, 178], "ζ = 1/2*": [-48, -39, 25, 51, 52, 54, 59, 64, 74, 76, 91, 93, 117, 117, 141, 143, 151, 178], "ζ = 3/4*": [-50, -44, 44, 48, 55, 55, 63, 67, 74, 79, 95, 97, 103, 133, 138, 143, 147, 178], "ζ = 1": [-51, -49, -12, 42, 42, 47, 53, 53, 80, 87, 93, 93, 107, 112, 139, 165, 170, 178]}, "(0, ζ, 0)": {"ζ = 0": [-40, 0, 0, 0, 21, 52, 69, 71, 83, 90, 106, 112, 118, 122, 138, 138, 149, 186], "ζ = 1/4*": [22, 23, 30, 47, 54, 63, 84, 86, 91, 100, 111, 115, 119, 127, 138, 145, 153, 179], "ζ = 1/2*": [35, 40, 40, 53, 64, 67, 92, 102, 105, 114, 118, 122, 122, 127, 139, 150, 161, 170], "ζ = 3/4*": [22, 34, 47, 48, 50, 50, 75, 82, 93, 94, 103, 108, 113, 115, 139, 147, 165, 183], "ζ = 1": [-51, -49, -12, 42, 42, 47, 53, 53, 80, 87, 93, 93, 107, 112, 139, 165, 170, 178]}, "(0, 0, ζ)": {"ζ = 0": [-54, -40, 0, 0, 0, 21, 52, 69, 72, 90, 106, 112, 118, 133, 138, 138, 179, 183], "ζ = 1/4*": [-54, -40, 11, 13, 24, 34, 51, 66, 74, 84, 91, 120, 122, 129, 138, 138, 179, 182], "ζ = 5/12*": [-54, -40, 15, 18, 40, 46, 54, 62, 75, 76, 80, 118, 121, 128, 138, 142, 179, 180], "ζ = 1/2*": [-54, -41, 15, 22, 47, 48, 60, 61, 70, 74, 77, 114, 121, 125, 138, 146, 179, 179], "ζ = 3/4*": [-53, -45, 8, 34, 44, 54, 58, 59, 71, 79, 82, 102, 115, 117, 139, 157, 175, 178], "ζ = 1": [-51, -49, -12, 42, 42, 47, 53, 53, 80, 87, 93, 93, 107, 112, 139, 165, 170, 178]}}, "density_of_states": {"bin_width_cm-1": 10, "percent_of_modes": [0, 1, 2, 4, 5, 9, 8, 8, 8, 7, 7, 8, 7, 5, 7, 4, 2, 3, 1], "percent_imaginary": 3.7}, "mean_frequency_cm-1": null, "zero_point_energy_meV_per_atom": null, "vibrational_entropy_J_per_K_mol_atoms": null, "isochoric_heat_capacity_J_per_K_mol_atoms": null}, "ground_state": {"method": "r²SCAN+rVV10", "program": "our DFT code", "energy_above_hull_meV_per_atom": 56, "magnetic_order": "none"}, "notes_on_the_results": {"notes": ["There are imaginary modes at 3 of the 5 wavevectors that were calculated. The lowest calculated mode is 54i cm⁻¹ at Γ. It has 67% of its kinetic energy on Se and 33% on Sn, and moves the atoms mostly along b. Se moves furthest. So the crystal would distort at 0 K, unless zero-point motion prevents it. Heat can make such a structure stable, which harmonic phonons can't show.", "The sums over the modes don't count as values, since they need every mode to be real. With every imaginary mode, which is 3.7% of all, taken as a real one of the same size, the sums over the zone give a mean frequency of 95 cm⁻¹, a zero-point energy of 17.6 meV per atom, and at 298 K an entropy of 47.8 and a heat capacity of 24.4 J/(K·mol of atoms).", "The remaining notes are on the crystal's structure and ground state.", "At its size, the gap in r²SCAN+rVV10 is typically 20 to 40% too narrow, by our tests, and can be under half the real one."]}, "run_times": {"this_property": ["Our DFT code, r²SCAN+rVV10 single point (6 atoms, 384 k-points): 20 s on 4 vCPUs (AMD EPYC).", "Our DFT code, r²SCAN+rVV10 single point, 31 runs: from 16 s (6 atoms, 384 k-points) to 34 s (12 atoms, 192 k-points) on 16 vCPUs (AMD EPYC), summing to 14 min.", "Our DFT code, r²SCAN DFPT permittivity and Born charges with their ground state (6 atoms, 135 k-points, 540-point k-mesh for the density and further k-points of its own for the field's response): 66 s on 16 vCPUs (AMD EPYC).", "phonopy, phonon spectrum and thermal properties from given force constants (6 atoms): 3 s on 4 vCPUs (AMD EPYC).", "phonopy, phonon density of states from given force constants (6 atoms): 2 s on 4 vCPUs (AMD EPYC).", "phonopy, phonon dispersion from given force constants (6 atoms): 2 s on 4 vCPUs (AMD EPYC).", "Together these used 3.9 vCPU-hours."]}}